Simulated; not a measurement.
{"series": "Exchange of hydroxide, oxide or water for H₂O₂, to give M(V) with 2 × peroxide, at a net charge of −1", "what_changes": "the element M", "about": "These values are gathered from the members' own records, and the series may have further members that aren't given here. A pair of members is compared in the methods that have both. The methods disagree on it if two put it in opposite orders, each by more than any stated margin, and it's otherwise too close to tell if one is within that margin. Signs are counted likewise. A percentage is null where the mean size is within the margin. Agreement between methods doesn't show that they're right.", "quantities": [{"quantity": "log₁₀ K of exchange, with 12 outer waters", "methods_and_checks": ["Single points in def2-TZVPD and SMD water, with any CCSD(T) in a local approximation (DLPNO) and near its basis limit, on B3LYP-D4's structures and vibrations of the lowest forms that a learned potential proposed, at 25 °C. Any CCSD(T) has ωB97M-V's outer waters. All methods share their arrangements, which scatter by about 6 kJ/mol a solute, so small differences between members may be chance. We found too few measured constants of this sort to check it. As a rough guide, this is the check of our binding constants. Against 553 binding constants that were measured, or follow from measured constants, ωB97M-V's values with 12 outer waters were 2.5 powers of ten off on average (50% of their mean size), with a mean error of +1.8.", {"for": ["V", "Nb", "Ta"], "about": "The local approximation can err more for a metal's oxo ions than for other species. On seven such reactions it was within 0.04 eV of canonical CCSD(T) for four, and off by 1.0, 2.2 and 2.3 powers of ten for the rest, the last being for HMnO₄'s pKa with no outer waters, which it puts at −2.0 against the canonical −4.3 (about 50% off)."}], "members": [{"member": "V", "note": "[VO(O₂)(OH)₂]⁻ + H₂O₂ ⇌ [VO(O₂)₂(H₂O)]⁻ + H₂O. Its record lists a doubt.", "ωB97M-V": 9.9, "PBE0-D3(BJ)": 9.4, "r²SCAN-D4": 10.7}, {"member": "As", "note": "[AsO₂(HO₂)(OH)]⁻ + H₂O₂ ⇌ [AsO₂(HO₂)₂]⁻ + H₂O.", "ωB97M-V": -2.2, "PBE0-D3(BJ)": -2.4, "r²SCAN-D4": -2.5, "CCSD(T)": -1.6}, {"member": "Nb", "note": "[NbO(O₂)(OH)₂(H₂O)₂]⁻ + H₂O₂ ⇌ [NbO(O₂)₂(H₂O)₂]⁻ + 2 H₂O.", "ωB97M-V": 5.4, "r²SCAN-D4": 6.3, "CCSD(T)": 7.0}, {"member": "Sb", "note": "[Sb(HO₂)(OH)₅]⁻ + H₂O₂ ⇌ [Sb(HO₂)₂(OH)₄]⁻ + H₂O.", "ωB97M-V": 0.0, "PBE0-D3(BJ)": 1.1, "r²SCAN-D4": 1.0, "CCSD(T)": 0.2}, {"member": "Ta", "note": "[Ta(O₂)(OH)₄(H₂O)]⁻ + H₂O₂ ⇌ [Ta(O₂)₂(OH)₂(H₂O)]⁻ + 2 H₂O.", "ωB97M-V": 5.6, "PBE0-D3(BJ)": 6.6, "r²SCAN-D4": 6.5, "CCSD(T)": 8.3}]}, {"quantity": "log₁₀ K of exchange, with no outer waters", "methods_and_checks": ["Single points in def2-TZVPD and SMD water, with any CCSD(T) in a local approximation (DLPNO) and near its basis limit, on B3LYP-D4's structures and vibrations of the lowest forms that a learned potential proposed, at 25 °C. Each species' form was chosen by ωB97M-V, allowing for outer waters, and so needn't be its lowest without them, or in another method. We found too few measured constants of this sort to check it. As a rough guide, this is the check of our binding constants. Against 553 binding constants that were measured, or follow from measured constants, ωB97M-V's values with no outer waters were 9.3 powers of ten off on average (185% of their mean size), with a mean error of +9.3.", {"for": ["V", "Nb", "Ta"], "about": "The local approximation can err more for a metal's oxo ions than for other species. On seven such reactions it was within 0.04 eV of canonical CCSD(T) for four, and off by 1.0, 2.2 and 2.3 powers of ten for the rest, the last being for HMnO₄'s pKa with no outer waters, which it puts at −2.0 against the canonical −4.3 (about 50% off)."}], "members": [{"member": "V", "note": "[VO(O₂)(OH)₂]⁻ + H₂O₂ ⇌ [VO(O₂)₂(H₂O)]⁻ + H₂O. Its record lists a doubt.", "ωB97M-V": 4.9, "PBE0-D3(BJ)": 4.5, "r²SCAN-D4": 6.2, "LC-ωPBE-D3(BJ)": 5.0}, {"member": "As", "note": "[AsO₂(HO₂)(OH)]⁻ + H₂O₂ ⇌ [AsO₂(HO₂)₂]⁻ + H₂O.", "ωB97M-V": -3.6, "PBE0-D3(BJ)": -3.5, "r²SCAN-D4": -2.4, "LC-ωPBE-D3(BJ)": -4.0, "CCSD(T)": -3.0}, {"member": "Nb", "note": "[NbO(O₂)(OH)₂(H₂O)₂]⁻ + H₂O₂ ⇌ [NbO(O₂)₂(H₂O)₂]⁻ + 2 H₂O.", "ωB97M-V": 4.8, "PBE0-D3(BJ)": 5.6, "r²SCAN-D4": 5.8, "LC-ωPBE-D3(BJ)": 5.0, "CCSD(T)": 6.3}, {"member": "Sb", "note": "[Sb(HO₂)(OH)₅]⁻ + H₂O₂ ⇌ [Sb(HO₂)₂(OH)₄]⁻ + H₂O.", "ωB97M-V": -1.0, "PBE0-D3(BJ)": -0.6, "r²SCAN-D4": 0.3, "LC-ωPBE-D3(BJ)": -1.3, "CCSD(T)": -0.9}, {"member": "Ta", "note": "[Ta(O₂)(OH)₄(H₂O)]⁻ + H₂O₂ ⇌ [Ta(O₂)₂(OH)₂(H₂O)]⁻ + 2 H₂O.", "ωB97M-V": 5.9, "PBE0-D3(BJ)": 6.7, "r²SCAN-D4": 7.1, "LC-ωPBE-D3(BJ)": 5.9, "CCSD(T)": 8.6}]}, {"quantity": "the product's shortest bond from the centre to that ligand, in Å", "methods_and_checks": ["B3LYP-D4 in C-PCM water, with no outer waters. Each species' form was chosen by ωB97M-V, allowing for outer waters, and so needn't be its lowest without them, or in another method."], "members": [{"member": "V", "note": "In [VO(O₂)₂(H₂O)]⁻.", "B3LYP-D4": 1.852}, {"member": "As", "note": "In [AsO₂(HO₂)₂]⁻.", "B3LYP-D4": 1.83}, {"member": "Nb", "note": "In [NbO(O₂)₂(H₂O)₂]⁻.", "B3LYP-D4": 1.996}, {"member": "Sb", "note": "In [Sb(HO₂)₂(OH)₄]⁻.", "B3LYP-D4": 2.086}, {"member": "Ta", "note": "In [Ta(O₂)₂(OH)₂(H₂O)]⁻.", "B3LYP-D4": 1.994}]}]}